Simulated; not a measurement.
{"formula": "BaLa(BO3)2", "space_group": "C2/c", "property": "magnetic ground state among collinear orders", "method": {"name": "r²SCAN", "program": "dft", "known_error": "On oxides and halides that come out as metals without a U in our tests, it told rightly whether a magnet has a net moment or is an antiferromagnet in 25 of 44, and gave moments to 32 of 38 that have no magnetic order. Its competing phases and elements may have used one too. Put on one zero, their energies agreed within 0.13 meV per atom in nine of ten, but about one magnetic run in fifty ended in another state."}, "notes": ["The moments are spins alone, and a site's is that within a sphere whose radius is about 0.4 of its atom's shortest bond.", "A label such as O1 counts that element's sites, in the structure's order.", "r²SCAN can give a metal moments that are too large, or that the real one lacks, and can choose the wrong order."], "caution": "Some of these results are doubtful; see the notes after them.", "values": {"magnetic_order": "ferromagnetic", "kind_of_order_is_decided_in_this_method": false, "net_moment_μB_per_formula_unit": 1.0, "magnetisation_T": 0.08, "site_moments_μB": {"O1": 0.09, "O2": 0.12, "O3": 0.13}, "spin_polarisation_at_fermi_level_percent": -100, "whole_band_gap_of_the_insulating_spin_eV": 5.6, "list_of_orders": [{"order": "parallel spins", "energy_meV_per_magnetic_atom": 0}, {"order": "no moments", "energy_meV_per_magnetic_atom": 11.2}]}, "structure": {"cell": {"a": 8.68, "b": 10.184, "c": 7.107, "beta": 111.39}, "sites": [["Ba", "4e", 0, 0.1441, 0.25], ["La", "4e", 0, 0.5973, 0.25], ["B", "8f", 0.2466, 0.3814, 0.2698], ["O", "8f", 0.0952, 0.3853, 0.1147], ["O", "8f", 0.1691, 0.2338, 0.679], ["O", "8f", 0.1995, 0.0072, 0.6185]], "relaxed_in": "r²SCAN", "starting_structure": "a calculated one from the Alexandria database"}, "ground_state": {"method": "r²SCAN", "program": "dft", "energy_above_hull_meV_per_atom": 89}, "notes_on_the_results": {"notes": ["By their coarse meshes of k-points, the list's energies can be several meV off.", "The polarisation is averaged over about 0.1 eV, and is negative since it favours the minority spin.", "The magnetic order is undecided, since a rougher run with opposed spins, which are slight within the atomic spheres, ended near or below parallel spins and wasn't followed up. The values are for the lowest of the other states.", "No state is clearly lower than this one, of those found from 11 collinear starts. The list's distances and energies, per O, are from rougher runs with fewer k-points, on the structure relaxed from parallel spins. With the two compared states relaxed and with the full k-points, the best other state lies 10.8 meV per O higher. One rougher run, whose opposed spins are slight within the atomic spheres, ended 2.3 meV per O above parallel spins, and isn't counted among the other states. So parallel spins may lead by less or not at all.", "It is a half-metal, with its gap in the majority spin. The crystal's carriers and moments are those of holes in its anions' p bands. A functional without exact exchange spreads such holes too far, and so can a hybrid on the same symmetric structure. A real crystal would probably trap them, on single anions or in bonds between two, and not be a magnetic metal."]}}